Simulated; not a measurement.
{"formula": "Li2YMnSe4", "space_group": "P2/m", "property": "relaxed structure and formation energy", "method": {"name": "r²SCAN", "program": "dft", "known_error": "On magnetic metals in our tests, it missed measured formation enthalpies by 0.08 eV per atom and volumes by 2% on average. Its competing phases and elements may have used any of our builds. Put on one zero, their energies agreed within 0.13 meV per atom in nine of ten, but about one magnetic run in fifty ended in another state."}, "notes": ["A learned potential took the relaxation's first steps, and DFT finished it. No distortion of lower symmetry was looked for, except any that an order of spins or orbitals brings, so the crystal may be unstable against one.", "The hull is built from a list of measured and predicted phases of these elements, in the same method. Most of those were relaxed by a learned potential and then loosely by DFT, which in a few left the potential's cell as it was.", "In our tests the cohesive energies of 22 transition metals missed by 0.4 eV per atom on average, and a compound carries its elements' errors in proportion.", "The states at the Fermi level are averaged over about 0.1 eV.", "A label such as Li1 counts that element's sites, in the structure's order.", "Our list of phases has no other structure of this formula, so none was compared.", "Without a U, r²SCAN can turn an insulating sulfide or selenide with moments into a metal, as r²SCAN did GaV₄S₈ in our tests, though most such metals had no gap in HSE06 either.", "r²SCAN can give a metal moments that are too large, or that the real one lacks, and can choose the wrong order."], "structure": {"cell": {"a": 6.73, "b": 3.922, "c": 6.776, "beta": 109.05}, "sites": [["Li", "1a", 0, 0, 0], ["Li", "1e", 0.5, 0.5, 0], ["Y", "1f", 0, 0.5, 0.5], ["Mn", "1g", 0.5, 0, 0.5], ["Se", "2m", 0.2695, 0, 0.7471], ["Se", "2n", 0.2706, 0.5, 0.2583]], "relaxed_in": "r²SCAN", "before_relaxation": {"source": "a calculated one from the Alexandria database", "space_group": "P2/m", "cell": {"a": 6.723, "b": 3.928, "c": 6.796, "beta": 109.04}, "sites": [["Li", "1a", 0, 0, 0], ["Li", "1e", 0.5, 0.5, 0], ["Y", "1f", 0, 0.5, 0.5], ["Mn", "1g", 0.5, 0, 0.5], ["Se", "2m", 0.2731, 0, 0.7469], ["Se", "2n", 0.272, 0.5, 0.2585]]}}, "values": {"formation_energy_eV_per_atom": -1.444, "energy_above_hull_meV_per_atom": 49, "cohesive_energy_eV_per_atom": 4.02, "band_gap_eV": 0.0, "states_at_fermi_level_per_eV_per_atom": 0.23, "unenhanced_sommerfeld_coefficient_mJ_per_K2_per_mol_of_atoms": 0.54, "density_g_per_cm3": 4.65, "volume_Å3_per_atom": 21.13, "magnetic_order": "ferromagnetic", "kind_of_order_is_decided_in_this_method": true, "net_moment_μB_per_formula_unit": 4.0, "dimensions_of_bonding": 3, "is_polar": false, "nearest_neighbours_Å": {"Mn–Se": 2.63, "Li–Se": 2.69, "Y–Se": 2.82}, "neighbours": {"Li1": "6 Se (4 at 2.85 and 2 at 2.87 Å) [LiSe₆ octahedron, angles 87 to 93°]", "Li2": "6 Se (2 at 2.69 and 4 at 2.73 Å) [LiSe₆ octahedron, angles 85 to 95°]", "Y": "6 Se at 2.82 Å [YSe₆ octahedron, angles 86 to 94°]", "Mn": "6 Se (2 at 2.63 and 4 at 2.69 Å) [MnSe₆ octahedron, angles 87 to 93°]", "Se1": "1 Mn at 2.63 Å, 3 Li (2 at 2.73 and 1 at 2.87 Å) and 2 Y at 2.82 Å", "Se2": "3 Li (1 at 2.69 and 2 at 2.85 Å), 2 Mn at 2.69 Å and 1 Y at 2.82 Å"}, "shortest_distances_of_other_pairs_Å": {"Li–Li": 3.89, "Y–Mn": 3.89, "Li–Y": 3.91, "Li–Mn": 3.91, "Y–Y": 3.92, "Mn–Mn": 3.92}, "lowest_mixture_of_other_formulas": [{"formula": "LiYSe2", "space_group": "R-3m", "share_of_atoms": 0.5, "formation_energy_eV_per_atom": -1.961, "structure_is_from": "the Materials Project"}, {"formula": "Li2Se", "space_group": "Fm-3m", "share_of_atoms": 0.188, "formation_energy_eV_per_atom": -1.429, "structure_is_from": "the Materials Project"}, {"formula": "MnSe2", "space_group": "P-3m1", "share_of_atoms": 0.188, "formation_energy_eV_per_atom": -0.675, "structure_is_by_analogy": true}, {"formula": "MnSe", "space_group": "F-43m", "share_of_atoms": 0.125, "formation_energy_eV_per_atom": -0.94, "structure_is_from": "the Materials Project"}], "energy_above_that_mixture_meV_per_atom": 49}, "notes_on_the_results": {"notes": ["Through its 6 Se, Li1 shares edges with 6 Li, 4 Y and 2 Mn, and corners with 6 Mn. Through its 6 Se, Li2 shares edges with 6 Li, 2 Y and 4 Mn, and corners with 6 Y. Through its 6 Se, Y shares edges with 6 Li, 2 Y and 4 Mn, and corners with 6 Li. Through its 6 Se, Mn shares edges with 6 Li, 4 Y and 2 Mn, and corners with 6 Li.", "The formation energy is relative to bcc Li, hcp Y (ferromagnetic in r²SCAN, unlike the real metal; the moments lower that metal by about 40 meV per Y atom), antiferromagnetic δ-Mn (lower in r²SCAN than its usual form) and trigonal Se.", "The MnSe₂ in the mixture lies 46 meV per atom below a measured form, which is in space group Pa-3 (COD 1010097).", "The MnSe in the mixture lies 40 meV per atom below its usual form, which is in space group Fm-3m (COD 1541251).", "It has no gap, as the valence and conduction bands overlap, by at least 0.64 eV."]}, "run_times": {"relaxation_and_ground_state": ["The learned potential PET-OMat, first guess at the structure, which DFT may not use (8 atoms): 10 s on 4 vCPUs (AMD EPYC).", "r²SCAN single point (8 atoms, 54 k-points, spin-polarised): 10 s on 4 vCPUs (Intel Xeon).", "r²SCAN single point, 16 runs (spin-polarised): from 9 s (8 atoms, 288 k-points, light settings) to 62 s (16 atoms, 300 k-points) on 16 vCPUs, summing to 5.7 min.", "r²SCAN relaxation (8 atoms, 240 k-points, spin-polarised, 6 steps): 19 s on 16 vCPUs (Intel Xeon).", "r²SCAN single point with band energies, 5 runs (8 atoms, 540 k-points, spin-polarised): from 15 s (bands at 11 k-points) to 36 s (bands at 366 k-points) on 16 vCPUs (Intel Xeon), summing to 1.8 min.", "Together these used 2.1 vCPU-hours."]}}